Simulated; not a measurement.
{"formula": "CaYbInS4", "space_group": "Pnma", "property": "orbital make-up of the electronic states", "method": {"name": "r²SCAN+rVV10, with Löwdin's projections of the states", "program": "our DFT code", "known_error": "In our tests on 61 crystals, our DFT code and VASP agreed within 0.05 eV on a centre and 1 point on a share nine times in ten, but another choice of orbitals often changes a share by 10 to 60% of itself, and typically moves a centre by 0.1 eV, or by 0.3 for an early metal's d and 0.7 for a metal's p."}, "notes": ["Our DFT code projects the states on free atoms' orbitals, made orthogonal by Löwdin's method, and our own script averages over energy, so counts and shares are approximate.", "A shell's centre is the mean energy of the middle 80% of its filled states, over all its element's atoms, and its marks are the means around their 10% and 90% points. Its count includes its share of the bonds, so a formally empty shell has one too.", "Energies are from the valence-band top, and states are counted down to −12 eV, or −17 for Yb 5d, In 5s, In 5p and S 3p. A shell may have gaps between its marks, so its centre is a mean and needn't be a level. Weight in a distant band can pull a mark far out, and the centre too.", "The shares of the highest filled and the lowest empty state are means over any states that are degenerate with them. Those within 0.3 eV can differ, since a flatter band nearby can outweigh that state.", "The rest of the states lies in shells that aren't named, such as most elements' outer s, or in no orbital, as between the atoms. Most metals' empty p shells aren't projected on, so their neighbours' counts and shares take in part of that weight.", "The empty d shell of Ca is projected on for the shares, and not for the counts.", "The d shells of Ca and Yb are wide enough to take in part of the neighbours' states, so their weight in the filled states can be too high.", "These states are calculated without spin–orbit coupling, which would split In 5p and Yb 4f.", "The remaining notes are on the crystal's structure and ground state.", "r²SCAN binds trivalent Yb too weakly, by about 0.6 eV for each Yb atom beyond its usual error, and divalent YbCl₂ by 0.4, in our tests against measurement. It also puts Yb's filled 4f levels too high, which narrows the gap of a compound of divalent Yb or closes it.", "Beside the open 4f shell of trivalent Ce, Eu or Yb, the gap in r²SCAN+rVV10 usually opens at the 4f levels, and was 4 to 8 times too narrow in our tests on five oxides.", "r²SCAN+rVV10 can choose the wrong magnetic order, or give one to a crystal that really has none."], "caution": "The crystal's structure or ground state is in some doubt; see the notes after the results.", "values": {"filled_shells": {"Yb 5d": {"electrons_per_atom": 1.9, "centre_eV": null, "lower_mark_eV": null, "upper_mark_eV": -1.1}, "Yb 4f": {"electrons_per_atom": 13.2, "centre_eV": -1.58, "lower_mark_eV": -2.3, "upper_mark_eV": -0.8}, "In 5s": {"electrons_per_atom": 0.9, "centre_eV": -5.98, "lower_mark_eV": -12.1, "upper_mark_eV": -3.8}, "In 5p": {"electrons_per_atom": 1.5, "centre_eV": null, "lower_mark_eV": null, "upper_mark_eV": -1.5}, "S 3p": {"electrons_per_atom": 4.9, "centre_eV": -1.6, "lower_mark_eV": -3.4, "upper_mark_eV": -0.5}}, "shares_within_0.3_eV_of_the_valence_band_top_percent": {"S 3p": 76, "Yb 4f": 19, "Ca 3d": 2, "Yb 5d": 1, "the rest": 2}, "shares_within_0.3_eV_of_the_conduction_band_bottom_percent": {"Yb 4f": 74, "S 3p": 24, "Ca 3d": 1, "the rest": 1}, "shares_of_the_highest_filled_state_percent": {"S 3p": 75, "Yb 4f": 23, "the rest": 1}, "shares_of_the_lowest_empty_state_percent": {"Yb 4f": 82, "S 3p": 15, "Yb 5d": 1, "Ca 3d": 1, "the rest": 1}}, "structure": {"cell": {"a": 13.575, "b": 7.969, "c": 6.566}, "sites": [["Ca", "4c", 0.2307, 0.25, 0.4922], ["Yb", "4a", 0, 0, 0], ["In", "4c", 0.4076, 0.25, 0.9154], ["S", "4c", 0.0714, 0.25, 0.7621], ["S", "4c", 0.414, 0.25, 0.2834], ["S", "8d", 0.1641, 0.5083, 0.2344]], "relaxed_in": "r²SCAN+rVV10", "starting_structure": "a calculated one from the Materials Project"}, "ground_state": {"method": "r²SCAN+rVV10", "program": "our DFT code", "energy_above_hull_meV_per_atom": 46, "magnetic_order": "antiferromagnetic"}, "notes_on_the_results": {"notes": ["Part of Yb 5d lies far down, among the s bands, which pull its lower mark down to −11.6 eV, and can pull its centre too, which comes out at −4.45 eV, so neither is given as a value.", "Part of In 5p lies far down, among the s bands, which pull its lower mark down to −11.5 eV, and can pull its centre too, which comes out at −5.07 eV, so neither is given as a value.", "The remaining notes are on the crystal's structure and ground state.", "The ground state's band edges weren't searched for again with spin–orbit coupling, so its gap with that may be too wide."]}, "run_times": {"this_property": ["Our DFT code, r²SCAN+rVV10 single point with density of states, 2 runs (28 atoms, 60 k-points, 252-point k-mesh for the density of states, spin-polarised): 8.0 to 9.9 min each on 16 vCPUs (AMD EPYC).", "Of these, the runs added for the analysis of the shells (methods run: r²SCAN+rVV10) used 2.6 vCPU-hours.", "Of these, the runs added for the analysis of the band edges (methods run: r²SCAN+rVV10) used 2.1 vCPU-hours.", "A calculation may also rest on runs that weren't added for it."]}}